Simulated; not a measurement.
{"formula": "GaZrTe", "space_group": "P4/nmm", "property": "orbital make-up of the electronic states", "method": {"name": "r²SCAN, with Löwdin's projections of the states", "program": "our DFT code", "known_error": "In our tests on 61 crystals, our DFT code and VASP agreed within 0.05 eV on a centre and 1 point on a share nine times in ten, but another choice of orbitals often changes a share by 10 to 60% of itself, and typically moves a centre by 0.1 eV, or by 0.3 for an early metal's d and 0.7 for a metal's p."}, "notes": ["Our DFT code projects the states on free atoms' orbitals, made orthogonal by Löwdin's method, and our own script averages over energy, so counts and shares are approximate.", "A shell's centre is the mean energy of the middle 80% of its filled states, over all its element's atoms, and its marks are the means around their 10% and 90% points. Its count includes its share of the bonds, so a formally empty shell has one too.", "Energies are from the Fermi level, and states are counted down to −17 eV. A shell may have gaps between its marks, so its centre is a mean and needn't be a level. Weight in a distant band can pull a mark far out, and the centre too.", "Densities of states are of both spins, and are converged to about 5%, except beside narrow peaks and in dips. Those at the Fermi level are averaged over about 0.1 eV, so beside a steep edge they take in its tail.", "The rest of the states lies in shells that aren't named, such as most elements' outer s, or in no orbital, as between the atoms. Most metals' empty p shells aren't projected on, so their neighbours' counts and shares take in part of that weight.", "These states are calculated without spin–orbit coupling, which would split Te 5p."], "values": {"filled_shells": {"Ga 4s": {"electrons_per_atom": 1.1, "centre_eV": -5.88, "lower_mark_eV": -8.5, "upper_mark_eV": -2.6}, "Ga 4p": {"electrons_per_atom": 2.1, "centre_eV": -2.45, "lower_mark_eV": null, "upper_mark_eV": -0.4}, "Zr 4d": {"electrons_per_atom": 3.1, "centre_eV": -2.19, "lower_mark_eV": -6.7, "upper_mark_eV": -0.3}, "Te 5s": {"electrons_per_atom": 1.7, "centre_eV": -11.85, "lower_mark_eV": -12.8, "upper_mark_eV": -9.2}, "Te 5p": {"electrons_per_atom": 4.3, "centre_eV": -3.56, "lower_mark_eV": -5.5, "upper_mark_eV": -1.6}}, "states_at_the_fermi_level_per_eV_per_atom": 0.42, "mean_states_per_eV_per_atom_in_ranges_from_the_fermi_level": {"−1.5 to 0 eV": 0.64, "−0.3 to 0 eV": 0.55, "0 to 0.3 eV": 0.36, "0 to 1.5 eV": 0.35}, "shares_at_the_fermi_level_percent": {"Zr 4d": 51, "Ga 4p": 28, "Te 5p": 15, "Ga 4s": 2, "Te 5s": 1, "the rest": 4}, "states_at_the_fermi_level_per_eV_per_atom_of_its_element": {"Ga 4s": 0.021, "Ga 4p": 0.36, "Zr 4d": 0.64, "Te 5s": 0.011, "Te 5p": 0.19}}, "structure": {"origin_choice": 2, "cell": {"a": 3.873, "c": 8.8}, "sites": [["Ga", "2a", 0.75, 0.25, 0], ["Zr", "2c", 0.25, 0.25, 0.2541], ["Te", "2c", 0.25, 0.25, 0.6282]], "relaxed_in": "r²SCAN", "starting_structure": "a calculated one from the Alexandria database"}, "ground_state": {"method": "r²SCAN", "program": "our DFT code", "energy_above_hull_meV_per_atom": 85, "magnetic_order": "none"}, "notes_on_the_results": {"notes": ["Part of Ga 4p lies far down, among the s bands, which pull its lower mark down to −7.3 eV, so that isn't given as a value.", "Within 1.5 eV of the Fermi level the density of states, per eV and atom and averaged over about 0.1 eV, is highest (1.16) at −0.65 eV. It stays above half of that from −0.88 to −0.18 eV. Within 1.5 eV of the Fermi level it is lowest (0.25) at +0.35 eV."]}, "run_times": {"this_property": ["Our DFT code, r²SCAN single point with density of states (6 atoms, 324 k-points, 2,312-point k-mesh for the density of states): 52 s on 4 vCPUs (Intel Xeon)."]}}